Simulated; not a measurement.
{"material": "amorphous Si₅₂B₄₈ oxynitride with 10% N", "family": "silicate glasses and oxynitrides", "design": {"base": "Si", "second": "B", "second_percent": 48, "third": null, "third_percent": 0, "fourth": null, "fourth_percent": 0, "nitrogen": 10}, "nominal_atomic_percent": {"B": 17.94, "N": 6.26, "O": 56.37, "Si": 19.43}, "method": "One cell of this glass, which learned potentials quenched from the melt and DFT then relaxed. One cell's values scatter about the glass's. Springs kept the hot anions from pairing. So fast a quench leaves more disorder than a real glass has, and the composition may really crystallise or unmix. VASP then calculated the cells in r²SCAN+rVV10 at one k-point, without spin. A cell counts as relaxed if no force is over 0.15 eV/Å. A learned potential proposes how the ions follow a strain or a field, and directions in which it slides are pinned. That can leave one cell's modulus a fifth too high. The moduli are Voigt's averages, an upper bound. Neighbours are counted within 1.32 times the cation's usual distance to its three nearest anions, and their means are over the cations. The mean bond length averages each kind of bond's median. The formation energy is from the elements' crystals and molecules, whose runs had their own cutoff and k-meshes, with no correction. The electrons' responses are plain r²SCAN's. The spectrum is of independent electrons on a finer mesh, with the empty bands raised by HSE06's shift. Tauc's line is fitted where α is 30,000 to 200,000 per cm, and no gap is given where it ends well below the cells' lowest transitions. The index is at 633 nm, from ε∞ in a finite field, with that spectrum's dispersion.", "check_against_measurements": {"summary": "Against measurements on dense films and bulk glasses of oxides and oxynitrides, this method's mean error, and its root-mean-square error in a change, were: density 1% low and 5% (45 cases); Young's modulus 18% low and 21% (29 cases); index 1% high and 3% (34 cases); dielectric constant κ 3% low and 37% (76 cases); Tauc gap 13% low and 23% (31 cases, and 1 with no value). Over amorphous materials of all sorts, they were 1% high and 2% for 50 bond lengths, and 1% high and 13% for 53 coordination numbers. No formation energy or thermal conductivity was compared.", "properties": {"density": {"bar": "met", "least_change_taken_as_resolved": "12%"}, "Young's modulus": {"bar": "missed, with an error in a change of 21% (23% among films), against a bar of 11% and 64% for predicting no change", "least_change_taken_as_resolved": "26%"}, "refractive index": {"bar": "missed, with an error in a change of 4.1% among films, against a bar of 3.5% and 19% for predicting no change", "least_change_taken_as_resolved": "7%"}, "dielectric constant κ": {"bar": "missed, with an error in a change of 37% (45% among films), against a bar of 15% and 90% for predicting no change", "least_change_taken_as_resolved": "57%"}, "Tauc gap": {"bar": "missed, with an error in a change of 23%, against a bar of 9% and 39% for predicting no change", "least_change_taken_as_resolved": "26%"}, "mean bond length": {"bar": "missed, with an error in a change of 2.7% among films, against a bar of 2% and 22% for predicting no change", "least_change_taken_as_resolved": "4%"}, "mean coordination number": {"bar": "missed, with an error in a change of 13% (15% among films), against a bar of 10% and 69% for predicting no change", "least_change_taken_as_resolved": "17%"}}}, "caution": "Some of these results are doubtful; see the notes after them.", "atoms_in_the_cell": {"B": 18, "N": 6, "O": 56, "Si": 19}, "density_g_per_cm3": 2.031, "youngs_modulus_gpa": 35.501, "mean_coordination": 3.405, "mean_bond_length_angstrom": 1.525, "formation_energy_ev_per_atom": -2.538, "static_dielectric_constant": 3.679, "refractive_index": 1.492, "tauc_gap_ev": 6.673, "bulk_modulus_gpa": 17.194, "shear_modulus_gpa": 15.357, "electronic_dielectric_constant": 2.197, "hse06_gap_between_levels_at_gamma_ev": 5.786, "failures": [], "structure_from_the_learned_potential": {"cubic_cell_side_angstrom": 11.197, "positions_angstrom": {"B": [[2.046, 5.42, 5.816], [4.53, 5.464, 5.379], [2.449, 7.71, 0.106], [5.892, 7.211, 4.425], [8.936, 9.706, 9.567], [5.619, 2.638, 2.382], [2.381, 0.475, 1.138], [5.847, 0.559, 1.038], [1.826, 9.532, 6.473], [3.165, 2.268, 8.044], [5.387, 9.438, 3.546], [4.027, 9.99, 7.714], [8.134, 0.573, 2.029], [10.53, 9.786, 6.367], [0.583, 9.101, 4.369], [4.859, 6.425, 8.296], [7.072, 6.384, 0.022], [2.016, 7.167, 4.179]], "N": [[5.115, 10.556, 8.132], [9.955, 8.65, 9.61], [6.809, 6.312, 3.751], [2.881, 9.549, 7.177], [7.232, 5.812, 10.104], [0.671, 9.579, 5.733]], "O": [[6.955, 6.982, 1.16], [3.364, 5.123, 5.976], [10.336, 6.624, 0.093], [8.052, 9.36, 8.559], [0.483, 5.742, 2.174], [4.756, 8.957, 2.431], [5.552, 1.89, 1.238], [8.896, 10.86, 10.261], [8.676, 2.235, 9.614], [0.294, 2.723, 2.4], [6.884, 1.548, 7.856], [2.12, 2.683, 4.277], [9.11, 6.038, 2.407], [2.535, 6.435, 0.637], [10.416, 9.043, 1.08], [4.831, 6.786, 5.174], [5.245, 2.1, 3.593], [2.116, 2.262, 8.913], [7.11, 0.066, 1.284], [3.558, 8.518, 0.144], [9.917, 4.171, 0.875], [2.946, 2.574, 6.744], [1.629, 6.662, 5.385], [2.583, 1.552, 1.94], [5.379, 4.477, 4.998], [0.553, 1.787, 6.241], [3.782, 6.73, 8.778], [5.378, 10.763, 3.821], [4.414, 1.959, 8.452], [9.976, 11.015, 6.447], [9.941, 8.646, 6.825], [1.144, 4.412, 5.999], [10.616, 9.331, 3.724], [5.999, 6.072, 7.748], [7.3, 1.127, 4.864], [9.145, 10.956, 2.43], [9.753, 1.839, 4.62], [9.924, 1.542, 0.562], [7.825, 3.725, 4.306], [9.299, 2.266, 7.115], [0.78, 2.945, 11.02], [6.005, 3.968, 2.415], [11.073, 1.006, 9.478], [1.599, 8.404, 3.778], [5.019, 1.03, 6.042], [2.553, 4.136, 2.074], [8.089, 1.859, 2.516], [1.951, 0.578, 11.039], [2.739, 6.41, 3.295], [8.353, 8.499, 2.739], [8.569, 6.676, 7.899], [7.731, 4.126, 8.009], [2.648, 10.439, 1.664], [4.931, 10.86, 0.559], [6.057, 8.569, 4.35], [1.254, 8.188, 10.814]], "Si": [[3.998, 9.676, 1.178], [6.524, 4.595, 3.85], [9.641, 9.436, 2.437], [10.2, 1.408, 6.116], [7.832, 6.991, 2.565], [10.805, 2.843, 0.947], [1.235, 1.688, 10.096], [8.271, 2.176, 4.098], [9.124, 8.165, 8.144], [7.433, 5.634, 8.485], [9.627, 1.094, 10.227], [5.401, 0.931, 7.639], [1.675, 2.867, 5.819], [5.704, 0.932, 4.617], [1.895, 2.782, 2.694], [2.1, 5.683, 1.988], [10.282, 5.652, 1.373], [8.091, 2.556, 8.138], [10.837, 8.14, 10.975]]}}, "structure_relaxed_by_dft": {"cubic_cell_side_angstrom": 11.178, "positions_angstrom": {"B": [[2.092, 5.443, 5.886], [4.553, 5.507, 5.452], [2.466, 7.685, 0.09], [5.875, 7.263, 4.437], [8.923, 9.679, 9.526], [5.563, 2.687, 2.395], [2.343, 0.457, 1.164], [5.816, 0.61, 1.017], [1.887, 9.422, 6.411], [3.14, 2.2, 8.048], [5.395, 9.47, 3.493], [4.098, 9.841, 7.624], [8.114, 0.633, 1.994], [10.572, 9.743, 6.325], [0.602, 9.073, 4.312], [4.859, 6.393, 8.396], [7.124, 6.323, 0.006], [2.034, 7.122, 4.162]], "N": [[5.176, 10.41, 8.064], [9.938, 8.614, 9.592], [6.785, 6.364, 3.745], [2.957, 9.359, 7.1], [7.248, 5.701, 10.087], [0.728, 9.536, 5.68]], "O": [[7.038, 6.954, 1.132], [3.409, 5.161, 6.102], [10.304, 6.625, 0.145], [8.063, 9.331, 8.489], [0.521, 5.705, 2.179], [4.776, 8.957, 2.382], [5.496, 1.929, 1.258], [8.869, 10.833, 10.219], [8.599, 2.231, 9.591], [0.278, 2.702, 2.394], [6.824, 1.522, 7.817], [2.089, 2.753, 4.29], [9.151, 6.093, 2.501], [2.57, 6.419, 0.642], [10.385, 9.075, 1.055], [4.835, 6.828, 5.213], [5.182, 2.158, 3.611], [2.092, 2.277, 8.918], [7.097, 0.141, 1.223], [3.572, 8.505, 0.1], [9.847, 4.184, 0.949], [2.947, 2.542, 6.748], [1.682, 6.667, 5.398], [2.549, 1.488, 2.024], [5.397, 4.524, 5.04], [0.537, 1.818, 6.243], [3.805, 6.684, 8.934], [5.395, 10.809, 3.71], [4.353, 1.778, 8.46], [10.001, 10.968, 6.379], [9.992, 8.604, 6.808], [1.181, 4.439, 6.076], [10.614, 9.362, 3.689], [5.97, 6.066, 7.777], [7.26, 1.188, 4.85], [9.113, 10.989, 2.41], [9.727, 1.853, 4.601], [9.85, 1.556, 0.558], [7.823, 3.777, 4.297], [9.254, 2.202, 7.104], [0.709, 2.98, 10.993], [5.966, 4.016, 2.434], [11.017, 1.025, 9.46], [1.576, 8.327, 3.704], [4.973, 0.952, 6.012], [2.563, 4.084, 2.023], [8.058, 1.914, 2.503], [1.892, 0.617, 11.059], [2.765, 6.331, 3.31], [8.322, 8.541, 2.727], [8.553, 6.645, 7.874], [7.688, 4.098, 7.929], [2.628, 10.38, 1.631], [4.904, 10.883, 0.534], [6.022, 8.624, 4.351], [1.254, 8.151, 10.81]], "Si": [[4.0, 9.667, 1.133], [6.51, 4.643, 3.861], [9.619, 9.472, 2.42], [10.179, 1.391, 6.088], [7.84, 7.017, 2.576], [10.735, 2.852, 0.959], [1.19, 1.713, 10.089], [8.25, 2.221, 4.086], [9.141, 8.128, 8.11], [7.425, 5.598, 8.457], [9.565, 1.099, 10.201], [5.378, 0.823, 7.606], [1.673, 2.888, 5.844], [5.67, 0.961, 4.587], [1.878, 2.77, 2.702], [2.138, 5.642, 1.975], [10.273, 5.658, 1.429], [8.034, 2.526, 8.099], [10.818, 8.131, 10.967]]}}, "notes_on_the_results": {"known_limit": "Over the 6 cells of amorphous Si₅₂B₄₈ oxynitride with 10% N, 11 of the 107 B atoms have only two neighbours. The learned potential's fast quench often leaves such atoms, so boron's coordination here, and the properties that depend on it, needn't be a real glass's."}, "run_times": ["melt and quench on the learned potential PET-MAD-S 1.6 (with VASP's single points, to correct its pressure), 5 runs (99 atoms): 5,879 to 7,565 s each on 4 vCPUs (AMD EPYC).", "r²SCAN+rVV10 relaxation in VASP, 6 runs (99 atoms): 310 to 916 s each on 16 vCPUs (AMD EPYC, Intel Xeon).", "r²SCAN response to a field in VASP, 4 runs (99 atoms): 1,135 to 1,416 s each on 16 vCPUs (AMD EPYC).", "r²SCAN+rVV10 force constants in VASP, 4 runs (99 atoms): 472 to 605 s each on 16 vCPUs (AMD EPYC, Intel Xeon).", "r²SCAN+rVV10 elastic constants in VASP, 5 runs (99 atoms): 408 to 1,152 s each on 16 vCPUs (AMD EPYC, Intel Xeon).", "HSE06 levels in VASP, 4 runs (99 atoms): 105 to 149 s each on 16 vCPUs (AMD EPYC, Intel Xeon).", "r²SCAN optical spectrum in VASP, 4 runs (99 atoms): 185 to 406 s each on 16 vCPUs (AMD EPYC, Intel Xeon).", "r²SCAN response to a field in VASP (again, by damped steps, as the Born charges had missed their sum rule), 3 runs (99 atoms): 1,149 to 2,005 s each on 16 vCPUs (AMD EPYC, Intel Xeon).", "melt and quench on the learned potential PET-MAD-S 1.6 (99 atoms): 4,708 s on 4 vCPUs (AMD EPYC).", "r²SCAN+rVV10 elastic constants in VASP, with no result: 912 s on 16 vCPUs (AMD EPYC)."]}